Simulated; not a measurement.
{"formula": "Ca2SnN", "space_group": "P2_1/m", "property": "electric field gradients and quadrupole couplings", "method": {"name": "r²SCAN", "program": "dft", "known_error": "In our tests on 74 crystals, none a known magnet or with a U, 83 quadrupole couplings lay typically 10% from the measured ones, but small ones can be far off, and in four salts with nearly degenerate d orbitals Fe's Mössbauer splittings were mostly 1.6 to 3 times too large."}, "notes": ["The gradients are for atoms at rest. Vzz is the tensor's principal value of largest size. A coupling is the size of eQVzz/h, for the isotope's tabulated quadrupole moment Q (Stone, IAEA, INDC(NDS)-0833, 2021). A site's number counts its element's sites in the structure's order.", "Spin–orbit coupling is left out, which can move the gradients at and beside Sn. In our tests it moved some heavy elements' by next to nothing, and Bi's in Bi₂Se₃ by over half.", "The gradients are those of the magnetic state, whose order, uneven filling of the orbitals or slight distortion can give a site a gradient or an asymmetry that the structure's symmetry forbids. Where it makes a site's atoms differ, the largest is given. An NQR line leaves out the hyperfine field of that order, which would split it."], "caution": "Some of these results are doubtful; see the notes after them.", "structure": {"cell": {"a": 6.179, "b": 3.59, "c": 8.534, "beta": 104.68}, "sites": [["Ca", "2e", 0.0266, 0.25, 0.3448], ["Ca", "2e", 0.4643, 0.25, 0.6456], ["Sn", "2e", 0.3044, 0.25, 0.0083], ["N", "2e", 0.755, 0.25, 0.5061]], "relaxed_in": "r²SCAN", "starting_structure": "a calculated one from the Alexandria database"}, "values": {"sites": {"Ca1": {"Vzz_1e21_V_per_m2": 1.85, "asymmetry": 0.29, "isotope": "43Ca", "quadrupole_coupling_size_MHz": 1.83, "highest_NQR_line_MHz": 0.388}, "Ca2": {"Vzz_1e21_V_per_m2": 1.06, "asymmetry": 0.16, "isotope": "43Ca", "quadrupole_coupling_size_MHz": 1.05, "highest_NQR_line_MHz": 0.224}, "Sn": {"Vzz_1e21_V_per_m2": -21.8, "asymmetry": 0.61}, "N": {"Vzz_1e21_V_per_m2": 1.42, "asymmetry": 0.0, "Vzz_axis": "at 63° to its shortest bond (to Ca)", "isotope": "14N", "quadrupole_coupling_size_MHz": 0.701, "highest_NQR_line_MHz": 0.526}}}, "ground_state": {"method": "r²SCAN", "program": "dft", "energy_above_hull_meV_per_atom": 64, "magnetic_order": "antiferromagnetic"}, "notes_on_the_results": {"notes": ["By Löwdin's projections, N's p orbital along the axis of Vzz holds 1.43 electrons, and the two across it 1.45 each on average. These counts move charge from anions to cations, so they compare only between sites with like neighbours, and to about 0.03 electron. In our tests an imbalance of under 0.2 electron followed the gradient poorly.", "At Ca1, Ca2 and Sn, a coarser mesh of k-points may change the gradient by up to a quarter, or by 0.04 × 10²¹ V/m² where it is small.", "The remaining notes are on the crystal's structure and ground state.", "Another structure of this formula, one from Alexandria in space group Cmcm, lies 50 meV per atom below the crystal.", "Each spin is spread over several atoms or lies between them. The spin density's absolute value adds up to 0.49 μB per formula unit, and the moments within atomic spheres, without their signs, to 0.16. The state that counts as parallel spins has a net moment of 0.50 μB per formula unit. DFT often gives a metal weak moments that the real one lacks, so this one's may not be real.", "Another opposed order of its spins, which wasn't relaxed, may lie as low, and would have somewhat different moments and bands."]}, "run_times": {"this_property": ["r²SCAN single point with electric field gradients (16 atoms, 540 k-points, spin-polarised): 2.3 min on 16 vCPUs (Intel Xeon).", "r²SCAN single point with electric field gradients (16 atoms, 240 k-points, spin-polarised): 2.6 min on 4 vCPUs (Intel Xeon).", "r²SCAN single point (16 atoms, 240 k-points, spin-polarised): 4.7 min on 4 vCPUs (Intel Xeon).", "Together these used 67 vCPU-minutes."]}}